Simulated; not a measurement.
{"formula": "CaPb3Br8", "space_group": "R-3m", "property": "effective masses", "method": {"name": "r²SCAN+rVV10 without spin–orbit coupling or phonons, as the bare bands' conductivity masses, averaged over each edge's carriers at 300 K", "program": "The DFT code and BoltzTraP2 26.3.1", "known_error": "Without spin–orbit coupling, masses in compounds of Tl, Pb, Bi, Po or At can be far off, and in our tests on two lead chalcogenides were about four times the measured ones or more."}, "notes": ["A carrier's mass is the harmonic mean over directions.", "The distance to the next band is the least at one k-point, among the states within 0.1 eV of the edge.", "Spin–orbit coupling on its heavy atoms can change the masses markedly.", "Coordinates of k are in the reciprocal axes of the conventional cell.", "The remaining notes are on the crystal's structure and ground state.", "Without spin–orbit coupling, the gap in r²SCAN+rVV10 of a halide of Tl or Pb is typically about 10% too narrow.", "With spin–orbit coupling a gap in r²SCAN+rVV10 is usually too narrow, so it needn't be nearer the real one than the gap without."], "structure": {"cell": {"a": 4.352, "c": 75.454}, "sites": [["Ca", "3a", 0, 0, 0], ["Pb", "3b", 0, 0, 0.5], ["Pb", "6c", 0, 0, 0.4156], ["Br", "6c", 0, 0, 0.0597], ["Br", "6c", 0, 0, 0.1441], ["Br", "6c", 0, 0, 0.2285], ["Br", "6c", 0, 0, 0.3136]], "relaxed_in": "r²SCAN+rVV10", "starting_structure": "a calculated one, made by putting other elements into a structure from the Materials Project or the Crystallography Open Database and relaxing it with the learned potential PET-OMat"}, "values": {"electron_mass_mₑ": 0.49, "electron_masses_by_direction_mₑ": {"in the ab plane": 0.33, "along c": 17}, "electron_density_of_states_mass_mₑ": 0.59, "effective_density_of_conduction_states_at_300_K_per_cm3": 1.1e+19, "conduction_bottom_at": "zone-boundary point k = (0, 0, 1.5)", "distance_to_the_next_conduction_band_eV": 0.09, "hole_mass_mₑ": 2.1, "hole_masses_by_direction_mₑ": {"in the ab plane": 1.5, "along c": 11}, "hole_density_of_states_mass_mₑ": 3.5, "effective_density_of_valence_states_at_300_K_per_cm3": 1.6e+20, "valence_top_at": "near k = (0.33, 0.34, 1)", "distance_to_the_next_valence_band_eV": 0.07}, "ground_state": {"method": "r²SCAN+rVV10", "program": "dft", "energy_above_hull_meV_per_atom": 34, "magnetic_order": "none"}, "run_times": {"this_property": ["r²SCAN+rVV10 single point with band energies, 2 runs (12 atoms, 49 k-points): 7 s (bands at 1 k-point) and 18 s (bands at 21 k-points) on 4 vCPUs (Intel Xeon).", "r²SCAN+rVV10 single point with band energies, 4 runs (12 atoms, 49 k-points): from 15 s (bands at 126 k-points) to 34 s (bands at 320 k-points) on 16 vCPUs (Intel Xeon), summing to 99 s.", "BoltzTraP2, band interpolation and Boltzmann transport (12 atoms, 6 bands, 257 irreducible k-points): 3 s on 4 vCPUs (AMD EPYC).", "Together these used 28 vCPU-minutes."]}}